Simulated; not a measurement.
{"material": "Au₂Ga on β-Ga₂O₃(100)", "family": "contacts to zinc oxide and gallium oxide", "design": {"semiconductor": "beta-Ga2O3", "face": "(100)", "contact": "Au2Ga"}, "name": "Au₂Ga on β-Ga₂O₃(100)", "semiconductor": "beta-Ga2O3", "semiconductor_face": "(100)", "contact": "Au2Ga", "contact_structure": "relaxed from COD 1510410", "contact_space_group": "Cmc2_1", "spin": "none, so any magnetic order is left out", "terminating_element": null, "segregated_element": null, "method": "Periodic cells of alternating semiconductor and contact, each with two interfaces and its own orientation of the contact, which takes the strain. The learned potential PET-MAD chose each cell's endings and arrangement. The DFT code then relaxed all but the semiconductor's middle in r²SCAN (PAW, 480 eV). A barrier joins r²SCAN's Fermi level to the bulk's HSE06 band edges through the electrostatic potential in that middle. It and the interface energy are means of the cell's two interfaces. The interface energy is against the bulk semiconductor and the strained contact, whose strain energy is the learned potential's, at the chemical potentials given, which are in the middle of any range that is left free, and against the pure element for any added atoms. That with no reservoir has each cell at the potentials that favour it least, of those that the two crystals allow. A relaxation has settled once its forces are under 0.12 eV/Å and the next step promises under 0.03 eV, or once they are under 0.35 eV/Å and two steps have gained under 0.03 eV.", "check_against_measurements": {"summary": "This method failed its comparison with measurements on such contacts. Against published electron barriers of 28 contacts on ZnO and β-Ga₂O₃, it was 0.57 eV off (root mean square), and 0.28 eV too low on average. The difference between two contacts was 0.75 eV off, which is worse than the 0.25 eV of predicting none, as it makes barriers vary with the metal far more than measured ones do. Compounds and interface energies are unchecked. That comparison came before the search was made to favour stoichiometric faces, and a rerun of most of its cases was still worse than predicting none. The calculated gaps of ZnO and β-Ga₂O₃ are only 2.50 and 4.19 eV, against a measured 3.35 (as quoted in Allen's thesis, University of Canterbury, 2008) and 4.88 (as quoted by Mock et al., Physical Review B 96, 245205, 2017), so hole barriers are probably too low. So these values are this method's, and aren't known to be a real contact's.", "properties": {}}, "notes": ["every interface is clean and at 0 K; the search lets the outer 3 to 4 Å of each crystal mix, which for a reactive metal can take up most or all of the contact, as that may be only 11 Å thick", "the search is short and can miss the lowest arrangement, and the barriers have no image lowering or band bending", "the k-mesh is shifted to leave out the zone's centre, so states at a band's very edge aren't sampled; a negative barrier means that the Fermi level lies in the band, and its size is rough", "in choosing the cells, any more or less O than a stoichiometric face has was priced at whichever end of the semiconductor's range of chemical potentials favours it least"], "caution": "Some of these results are doubtful; see the notes after them.", "electron_barrier_eV": 0.38, "hole_barrier_eV": 3.81, "hse06_band_gap_eV": 4.19, "interface_energy_J_per_m2": 1.1, "interface_energy_with_no_reservoir_J_per_m2": 1.13, "values_are": "means over the cells", "cells_without_a_result": 0, "barrier_standard_error_eV": 0.19, "barrier_standard_error_is": "from the 0.27 eV by which such a contact's cells usually scatter", "chemical_potentials_against_the_elements_eV": {"Ga": -0.21, "O": -3.34, "Au": -0.1}, "cells": [{"contact_face": "(021)", "contact_strains_percent": [-0.1, -6.8], "area_angstrom2": 70.6, "formula": "Au38Ga85O96", "electron_barrier_eV": 0.46, "hole_barrier_eV": 3.72, "interface_energy_J_per_m2": 1.08, "rough_electron_barriers_at_the_semiconductors_upper_and_lower_faces_from_the_field_in_its_middle_eV": [0.23, 0.7], "k_mesh": [4, 4, 1], "largest_force_eV_per_angstrom": 0.089, "relaxation_settled": true, "thickest_mixed_layer_angstrom": 0.0, "contact_atoms": 59, "contact_atoms_over_3.6_angstrom_from_the_semiconductors": 44, "structure_from_the_learned_potential": {"lattice_angstrom": [[3.038, 5.808, 0.0], [-9.115, 5.808, 0.0], [4.927, -0.966, 40.097]], "species": ["Ga", "Ga", "Au", "Au", "Au", "Ga", "Ga", "Au", "Au", "Au", "Au", "Au", "Ga", "Ga", "O", "O", "Ga", "O", "O", "O", "O", "O", "O", "Ga", "Ga", "Ga", "Ga", "Ga", "Ga", "Ga", "O", "O", "O", "O", "O", "O", "O", "O", "Ga", "Ga", "Ga", "Ga", "Ga", "Ga", "Ga", "Ga", "O", "O", "O", "O", "O", "O", "O", "O", "O", "O", "O", "O", "O", "O", "O", "O", "Ga", "Ga", "Ga", "Ga", "Ga", "Ga", "Ga", "Ga", "O", "O", "O", "O", "O", "O", "O", "O", "Ga", "Ga", "Ga", "Ga", "Ga", "Ga", "Ga", "Ga", "O", "O", "O", "O", "O", "O", "O", "O", "O", "O", "O", "O", "O", "O", "O", "O", "Ga", "Ga", "Ga", "Ga", "Ga", "Ga", "Ga", "Ga", "O", "O", "O", "O", "O", "O", "O", "O", "Ga", "Ga", "Ga", "Ga", "Ga", "Ga", "Ga", "Ga", "O", "O", "O", "O", "O", "O", "O", "O", "O", "O", "O", "O", "O", "O", "O", "O", "Ga", "Ga", "Ga", "Ga", "Ga", "Ga", "Ga", "Ga", "O", "O", "O", "O", "O", "O", "O", "O", "Ga", "Ga", "Ga", "Ga", "Ga", "Ga", "Ga", "O", "O", "O", "O", "O", "O", "Ga", "O", "O", "Ga", "Ga", "Au", "Au", "Ga", "Au", "Au", "Au", "Au", "Ga", "Ga", "Au", "Au", "Ga", "Ga", "Au", "Au", "Au", "Au", "Au", "Au", "Ga", "Ga", "Au", "Au", "Au", "Au", "Au", "Au", "Ga", "Ga", "Au", "Au", "Ga", "Ga", "Au", "Au", "Ga", "Ga", "Au", "Au", "Au", "Au", "Au", "Au"], "cartesian_positions_angstrom": [[0.426, 6.004, -15.887], [-1.235, 2.998, -15.825], [-3.612, 4.329, -15.851], [-2.208, 6.96, -15.657], [-4.986, 6.475, -14.494], [-7.423, 5.546, -14.168], [-6.266, 8.786, -14.337], [2.181, 5.513, -13.945], [0.371, 2.257, -13.86], [-0.585, 4.914, -13.82], [-3.616, 8.769, -13.678], [-2.555, 2.917, -13.548], [-4.621, 4.381, -13.146], [-1.488, 7.191, -13.116], [-4.619, 4.305, -11.118], [-1.613, 7.378, -11.112], [-2.893, 2.9, -10.931], [-4.628, 7.486, -10.986], [-7.566, 7.467, -10.984], [1.54, 4.194, -10.953], [-1.421, 4.21, -10.95], [-1.411, 1.622, -10.948], [-4.628, 10.04, -10.935], [-3.157, 8.764, -10.84], [0.062, 2.911, -10.723], [-6.102, 8.752, -10.676], [-4.582, 5.886, -10.051], [1.543, 5.813, -10.037], [-7.606, 5.86, -10.033], [-1.516, 5.806, -10.021], [-3.056, 5.86, -9.045], [0.008, 5.903, -9.026], [-3.053, 2.917, -9.006], [-6.08, 5.84, -9.012], [0.007, 0.046, -8.985], [-3.03, 8.712, -8.936], [0.022, 2.908, -8.833], [-6.08, 8.701, -8.799], [-4.54, 2.93, -7.895], [-1.552, 2.925, -7.879], [-4.523, 8.744, -7.82], [1.515, 2.937, -7.758], [-3.041, 5.754, -7.05], [-0.009, 5.763, -7.048], [-6.066, 5.743, -7.039], [-6.073, 11.56, -7.034], [-1.534, 4.552, -7.046], [-4.546, 4.533, -7.021], [-4.54, 10.352, -6.972], [1.512, 4.568, -6.963], [-1.518, 7.162, -6.92], [-1.54, 1.356, -6.899], [-4.538, 7.141, -6.896], [-7.592, 7.133, -6.866], [-3.03, 5.959, -5.071], [-0.016, 5.962, -5.067], [-6.06, 5.96, -5.063], [-0.006, 0.157, -5.059], [-3.038, 8.578, -4.931], [-3.038, 2.77, -4.931], [-6.076, 8.578, -4.931], [0.0, 2.77, -4.931], [-1.519, 7.369, -4.864], [-1.519, 1.561, -4.864], [-4.557, 7.369, -4.864], [-7.596, 7.369, -4.864], [-3.038, 4.38, -4.054], [0.0, 4.38, -4.054], [-6.076, 4.38, -4.054], [-6.076, 10.188, -4.054], [-1.519, 4.423, -3.02], [1.519, 4.423, -3.02], [-4.557, 4.423, -3.02], [-4.557, 10.231, -3.02], [-1.519, 7.234, -2.931], [-1.519, 1.426, -2.931], [-4.557, 7.234, -2.931], [-7.596, 7.234, -2.931], [0.0, 7.276, -1.897], [0.0, 1.469, -1.897], [-3.038, 7.276, -1.897], [-6.076, 7.276, -1.897], [-1.519, 4.288, -1.087], [1.519, 4.288, -1.087], [-4.557, 4.288, -1.087], [-4.557, 10.096, -1.087], [0.0, 3.079, -1.02], [-6.076, 8.886, -1.02], [-3.038, 3.079, -1.02], [-3.038, 8.886, -1.02], [0.0, 5.69, -0.913], [-6.076, 11.498, -0.913], [-3.038, 5.69, -0.913], [-6.076, 5.69, -0.913], [-1.519, 4.504, 0.913], [1.519, 4.504, 0.913], [-4.557, 4.504, 0.913], [-4.557, 10.312, 0.913], [-1.519, 7.116, 1.02], [-1.519, 1.308, 1.02], [-4.557, 7.116, 1.02], [-7.596, 7.116, 1.02], [0.0, 5.907, 1.087], [0.0, 0.099, 1.087], [-3.038, 5.907, 1.087], [-6.076, 5.907, 1.087], [-1.519, 2.918, 1.897], [1.519, 2.918, 1.897], [-4.557, 2.918, 1.897], [-4.557, 8.726, 1.897], [0.0, 2.961, 2.931], [-6.076, 8.769, 2.931], [-3.038, 2.961, 2.931], [-3.038, 8.769, 2.931], [0.0, 5.772, 3.02], [-6.076, 11.58, 3.02], [-3.038, 5.772, 3.02], [-6.076, 5.772, 3.02], [1.519, 5.814, 4.054], [-7.596, 5.814, 4.054], [-1.519, 5.814, 4.054], [-4.557, 5.814, 4.054], [0.0, 2.826, 4.864], [-6.076, 8.634, 4.864], [-3.038, 2.826, 4.864], [-3.038, 8.634, 4.864], [-7.596, 7.424, 4.931], [-4.557, 7.424, 4.931], [-1.519, 1.616, 4.931], [-1.519, 7.424, 4.931], [1.521, 4.233, 5.072], [-4.558, 10.041, 5.076], [-1.518, 4.231, 5.069], [-4.558, 4.234, 5.073], [0.001, 3.045, 6.896], [-6.077, 8.85, 6.904], [-3.033, 8.852, 6.904], [-3.045, 3.044, 6.903], [-6.083, 5.627, 7.015], [-6.074, 11.434, 7.016], [-3.036, 5.629, 7.005], [-0.002, 5.629, 7.016], [1.519, 4.431, 7.05], [-1.522, 4.43, 7.043], [-4.56, 4.436, 7.053], [-4.558, 10.232, 7.063], [0.009, 1.446, 7.814], [-6.085, 7.253, 7.822], [-3.027, 7.254, 7.816], [-0.008, 7.255, 7.822], [-1.513, 1.502, 8.855], [-4.552, 7.26, 8.853], [-7.601, 7.309, 8.883], [-1.522, 7.257, 8.888], [1.517, 4.321, 9.045], [-1.523, 4.326, 9.042], [-4.554, 4.327, 9.052], [-4.556, 10.128, 9.063], [-0.002, 4.367, 10.053], [-3.037, 4.316, 10.066], [-6.082, 10.155, 10.086], [-6.071, 4.349, 10.094], [-1.546, 1.402, 10.726], [-4.598, 7.319, 10.721], [-7.558, 7.21, 10.776], [-0.005, 0.21, 10.956], [-0.009, 5.977, 10.983], [-3.008, 2.706, 10.999], [-6.046, 5.99, 10.993], [-3.047, 8.491, 10.978], [-6.094, 8.53, 11.022], [-1.486, 7.31, 10.785], [-0.003, 2.772, 11.126], [-3.06, 5.932, 11.102], [-2.936, 5.798, 13.104], [-0.102, 3.001, 13.159], [-0.701, 6.822, 13.883], [-2.374, 3.574, 14.01], [1.81, 6.204, 14.052], [-7.802, 6.733, 14.006], [-7.09, 9.488, 14.334], [-3.148, 8.127, 14.123], [-5.041, 4.888, 14.304], [-5.49, 7.406, 14.905], [-4.514, 10.168, 15.01], [-0.27, 4.732, 15.966], [-2.072, 1.786, 16.186], [-3.482, 4.026, 16.323], [-1.669, 6.947, 16.391], [0.704, 2.203, 16.735], [2.681, 5.379, 16.6], [-4.192, 6.403, 16.986], [-2.918, 9.185, 17.043], [-5.759, 8.656, 17.361], [-6.932, 5.856, 17.891], [0.336, 4.044, 18.464], [-1.331, 1.179, 18.596], [-2.017, 5.115, 18.302], [-3.558, 2.481, 18.557], [0.807, 1.779, 19.815], [2.531, 4.717, 19.585], [-4.608, 4.93, 19.711], [-3.05, 7.557, 19.71], [-5.626, 7.324, 19.668], [-4.04, 9.937, 19.866], [-1.475, 3.236, 20.618], [-0.138, 5.916, 20.386], [-2.6, 5.46, 21.355], [-4.06, 2.612, 21.173], [-6.52, 8.431, 21.805], [-8.036, 5.488, 21.927], [-0.033, 2.003, 22.449], [1.504, 4.968, 22.158], [-5.151, 5.99, 22.388], [-3.772, 8.743, 22.462], [-1.522, 3.843, 23.564], [-2.774, 1.2, 23.088], [-2.586, 6.466, 23.699], [-4.335, 3.541, 23.538]]}, "structure_relaxed_in_r2scan": {"lattice_angstrom": [[3.038, 5.808, 0.0], [-9.115, 5.808, 0.0], [4.851, -0.852, 39.991]], "species": ["Ga", "Ga", "Au", "Au", "Au", "Ga", "Ga", "Au", "Au", "Au", "Au", "Au", "Ga", "Ga", "O", "O", "Ga", "O", "O", "O", "O", "O", "O", "Ga", "Ga", "Ga", "Ga", "Ga", "Ga", "Ga", "O", "O", "O", "O", "O", "O", "O", "O", "Ga", "Ga", "Ga", "Ga", "Ga", "Ga", "Ga", "Ga", "O", "O", "O", "O", "O", "O", "O", "O", "O", "O", "O", "O", "O", "O", "O", "O", "Ga", "Ga", "Ga", "Ga", "Ga", "Ga", "Ga", "Ga", "O", "O", "O", "O", "O", "O", "O", "O", "Ga", "Ga", "Ga", "Ga", "Ga", "Ga", "Ga", "Ga", "O", "O", "O", "O", "O", "O", "O", "O", "O", "O", "O", "O", "O", "O", "O", "O", "Ga", "Ga", "Ga", "Ga", "Ga", "Ga", "Ga", "Ga", "O", "O", "O", "O", "O", "O", "O", "O", "Ga", "Ga", "Ga", "Ga", "Ga", "Ga", "Ga", "Ga", "O", "O", "O", "O", "O", "O", "O", "O", "O", "O", "O", "O", "O", "O", "O", "O", "Ga", "Ga", "Ga", "Ga", "Ga", "Ga", "Ga", "Ga", "O", "O", "O", "O", "O", "O", "O", "O", "Ga", "Ga", "Ga", "Ga", "Ga", "Ga", "Ga", "O", "O", "O", "O", "O", "O", "Ga", "O", "O", "Ga", "Ga", "Au", "Au", "Ga", "Au", "Au", "Au", "Au", "Ga", "Ga", "Au", "Au", "Ga", "Ga", "Au", "Au", "Au", "Au", "Au", "Au", "Ga", "Ga", "Au", "Au", "Au", "Au", "Au", "Au", "Ga", "Ga", "Au", "Au", "Ga", "Ga", "Au", "Au", "Ga", "Ga", "Au", "Au", "Au", "Au", "Au", "Au"], "cartesian_positions_angstrom": [[0.541, 6.194, -15.773], [-1.288, 2.89, -15.793], [-3.602, 4.343, -15.834], [-2.115, 6.918, -15.648], [-4.996, 6.451, -14.523], [-7.406, 5.5, -14.304], [-6.269, 8.675, -14.159], [2.254, 5.407, -13.923], [0.325, 2.223, -13.802], [-0.524, 4.886, -13.855], [-3.582, 8.68, -13.632], [-2.56, 2.978, -13.514], [-4.677, 4.381, -13.16], [-1.422, 7.192, -13.114], [-4.628, 4.302, -11.084], [-1.608, 7.383, -11.082], [-2.896, 2.92, -10.928], [-4.631, 7.488, -10.916], [-7.566, 7.474, -10.924], [1.542, 4.199, -10.905], [-1.422, 4.218, -10.89], [-1.419, 1.63, -10.897], [-4.632, 10.041, -10.883], [-3.157, 8.764, -10.855], [0.055, 2.92, -10.732], [-6.101, 8.754, -10.664], [-4.587, 5.875, -10.033], [1.536, 5.823, -10.018], [-7.611, 5.862, -10.016], [-1.518, 5.824, -10.008], [-3.059, 5.855, -9.004], [0.004, 5.902, -8.981], [-3.057, 2.921, -8.97], [-6.085, 5.839, -8.97], [0.002, 0.044, -8.945], [-3.03, 8.718, -8.914], [0.022, 2.916, -8.81], [-6.082, 8.711, -8.767], [-4.546, 2.934, -7.889], [-1.552, 2.931, -7.881], [-4.52, 8.748, -7.822], [1.511, 2.942, -7.754], [-3.043, 5.748, -7.05], [-0.009, 5.76, -7.045], [-6.068, 5.74, -7.037], [-6.074, 11.554, -7.029], [-1.535, 4.544, -6.993], [-4.551, 4.527, -6.973], [-4.542, 10.344, -6.925], [1.51, 4.562, -6.91], [-1.522, 7.163, -6.884], [-1.539, 1.358, -6.867], [-4.539, 7.144, -6.864], [-7.594, 7.135, -6.837], [-3.032, 5.967, -5.038], [-0.015, 5.971, -5.034], [-6.062, 5.969, -5.03], [-0.006, 0.164, -5.026], [-3.038, 8.578, -4.931], [-3.038, 2.77, -4.931], [-6.076, 8.578, -4.931], [0.0, 2.77, -4.931], [-1.519, 7.369, -4.864], [-1.519, 1.561, -4.864], [-4.557, 7.369, -4.864], [-7.596, 7.369, -4.864], [-3.038, 4.38, -4.054], [0.0, 4.38, -4.054], [-6.076, 4.38, -4.054], [-6.076, 10.188, -4.054], [-1.519, 4.423, -3.02], [1.519, 4.423, -3.02], [-4.557, 4.423, -3.02], [-4.557, 10.231, -3.02], [-1.519, 7.234, -2.931], [-1.519, 1.426, -2.931], [-4.557, 7.234, -2.931], [-7.596, 7.234, -2.931], [0.0, 7.276, -1.897], [0.0, 1.469, -1.897], [-3.038, 7.276, -1.897], [-6.076, 7.276, -1.897], [-1.519, 4.288, -1.087], [1.519, 4.288, -1.087], [-4.557, 4.288, -1.087], [-4.557, 10.096, -1.087], [0.0, 3.079, -1.02], [-6.076, 8.886, -1.02], [-3.038, 3.079, -1.02], [-3.038, 8.886, -1.02], [0.0, 5.69, -0.913], [-6.076, 11.498, -0.913], [-3.038, 5.69, -0.913], [-6.076, 5.69, -0.913], [-1.519, 4.504, 0.913], [1.519, 4.504, 0.913], [-4.557, 4.504, 0.913], [-4.557, 10.312, 0.913], [-1.519, 7.116, 1.02], [-1.519, 1.308, 1.02], [-4.557, 7.116, 1.02], [-7.596, 7.116, 1.02], [0.0, 5.907, 1.087], [0.0, 0.099, 1.087], [-3.038, 5.907, 1.087], [-6.076, 5.907, 1.087], [-1.519, 2.918, 1.897], [1.519, 2.918, 1.897], [-4.557, 2.918, 1.897], [-4.557, 8.726, 1.897], [0.0, 2.961, 2.931], [-6.076, 8.769, 2.931], [-3.038, 2.961, 2.931], [-3.038, 8.769, 2.931], [0.0, 5.772, 3.02], [-6.076, 11.58, 3.02], [-3.038, 5.772, 3.02], [-6.076, 5.772, 3.02], [1.519, 5.814, 4.054], [-7.596, 5.814, 4.054], [-1.519, 5.814, 4.054], [-4.557, 5.814, 4.054], [0.0, 2.826, 4.864], [-6.076, 8.634, 4.864], [-3.038, 2.826, 4.864], [-3.038, 8.634, 4.864], [-7.596, 7.424, 4.931], [-4.557, 7.424, 4.931], [-1.519, 1.616, 4.931], [-1.519, 7.424, 4.931], [1.522, 4.227, 5.041], [-4.553, 10.032, 5.042], [-1.517, 4.225, 5.041], [-4.554, 4.226, 5.041], [0.007, 3.042, 6.865], [-6.072, 8.847, 6.869], [-3.028, 8.848, 6.873], [-3.041, 3.038, 6.873], [-6.076, 5.639, 6.965], [-6.066, 11.444, 6.962], [-3.027, 5.644, 6.96], [0.005, 5.642, 6.971], [1.525, 4.439, 7.048], [-1.515, 4.437, 7.044], [-4.55, 4.444, 7.047], [-4.55, 10.237, 7.057], [0.02, 1.442, 7.819], [-6.077, 7.252, 7.828], [-3.015, 7.254, 7.836], [-0.007, 7.254, 7.843], [-1.502, 1.493, 8.836], [-4.548, 7.262, 8.839], [-7.591, 7.299, 8.868], [-1.516, 7.25, 8.895], [1.527, 4.317, 8.996], [-1.514, 4.327, 8.996], [-4.543, 4.334, 8.994], [-4.55, 10.131, 9.008], [0.008, 4.357, 10.026], [-3.031, 4.312, 10.036], [-6.072, 10.146, 10.059], [-6.061, 4.352, 10.05], [-1.526, 1.401, 10.734], [-4.582, 7.31, 10.738], [-7.553, 7.208, 10.802], [0.008, 0.199, 10.88], [0.018, 5.964, 10.925], [-2.992, 2.7, 10.929], [-6.037, 5.985, 10.936], [-3.029, 8.498, 10.895], [-6.081, 8.525, 10.966], [-1.469, 7.291, 10.853], [0.014, 2.769, 11.062], [-3.076, 5.915, 11.047], [-3.02, 5.769, 13.098], [-0.16, 3.003, 13.153], [-0.871, 6.925, 13.827], [-2.418, 3.546, 13.965], [1.722, 6.24, 13.933], [-7.85, 6.764, 13.895], [-7.228, 9.552, 14.426], [-3.383, 8.193, 13.743], [-5.033, 4.783, 14.403], [-5.544, 7.376, 14.779], [-4.561, 10.173, 14.832], [-0.372, 4.773, 15.972], [-2.167, 1.678, 16.124], [-3.446, 3.988, 16.364], [-1.796, 6.997, 16.349], [0.592, 2.252, 16.723], [2.824, 5.44, 16.482], [-4.261, 6.376, 16.869], [-2.966, 9.227, 16.938], [-5.798, 8.659, 17.152], [-6.897, 5.874, 17.918], [0.279, 4.076, 18.462], [-1.36, 1.152, 18.533], [-2.087, 5.202, 18.288], [-3.628, 2.474, 18.495], [0.812, 1.761, 19.747], [2.57, 4.671, 19.461], [-4.649, 5.057, 19.662], [-3.056, 7.588, 19.828], [-5.622, 7.563, 19.527], [-4.004, 9.953, 19.883], [-1.502, 3.149, 20.47], [-0.18, 5.936, 20.322], [-2.592, 5.378, 21.31], [-4.047, 2.702, 21.121], [-6.567, 8.402, 21.786], [-7.988, 5.525, 21.868], [-0.044, 2.04, 22.376], [1.554, 5.014, 22.004], [-5.075, 5.963, 22.306], [-3.848, 8.814, 22.513], [-1.548, 3.935, 23.348], [-2.709, 1.238, 22.994], [-2.574, 6.577, 23.66], [-4.376, 3.48, 23.537]]}}, {"contact_face": "(021)", "contact_strains_percent": [-0.1, -6.8], "area_angstrom2": 70.6, "formula": "Au44Ga87O96", "electron_barrier_eV": 0.3, "hole_barrier_eV": 3.89, "interface_energy_J_per_m2": 1.11, "rough_electron_barriers_at_the_semiconductors_upper_and_lower_faces_from_the_field_in_its_middle_eV": [0.37, 0.22], "k_mesh": [4, 4, 1], "largest_force_eV_per_angstrom": 0.112, "relaxation_settled": true, "thickest_mixed_layer_angstrom": 0.0, "contact_atoms": 67, "contact_atoms_over_3.6_angstrom_from_the_semiconductors": 52, "structure_from_the_learned_potential": {"lattice_angstrom": [[3.038, 5.808, 0.0], [-9.115, 5.808, 0.0], [-1.885, 3.889, 42.097]], "species": ["Au", "Ga", "Au", "Ga", "Ga", "Ga", "Au", "Au", "Au", "Au", "Au", "Au", "Au", "Ga", "Ga", "O", "O", "Ga", "O", "O", "O", "O", "Ga", "O", "O", "Ga", "Ga", "Ga", "Ga", "Ga", "Ga", "O", "O", "O", "O", "O", "O", "O", "O", "Ga", "Ga", "Ga", "Ga", "Ga", "Ga", "Ga", "Ga", "O", "O", "O", "O", "O", "O", "O", "O", "O", "O", "O", "O", "O", "O", "O", "O", "Ga", "Ga", "Ga", "Ga", "Ga", "Ga", "Ga", "Ga", "O", "O", "O", "O", "O", "O", "O", "O", "Ga", "Ga", "Ga", "Ga", "Ga", "Ga", "Ga", "Ga", "O", "O", "O", "O", "O", "O", "O", "O", "O", "O", "O", "O", "O", "O", "O", "O", "Ga", "Ga", "Ga", "Ga", "Ga", "Ga", "Ga", "Ga", "O", "O", "O", "O", "O", "O", "O", "O", "Ga", "Ga", "Ga", "Ga", "Ga", "Ga", "Ga", "Ga", "O", "O", "O", "O", "O", "O", "O", "O", "O", "O", "O", "O", "O", "O", "O", "O", "Ga", "Ga", "Ga", "Ga", "Ga", "Ga", "Ga", "Ga", "O", "O", "O", "O", "O", "O", "O", "O", "Ga", "Ga", "Ga", "Ga", "Ga", "Ga", "Ga", "O", "O", "O", "O", "O", "O", "Ga", "O", "O", "Ga", "Ga", "Au", "Au", "Ga", "Au", "Au", "Au", "Au", "Au", "Ga", "Ga", "Au", "Au", "Ga", "Ga", "Au", "Au", "Au", "Au", "Au", "Au", "Ga", "Ga", "Au", "Au", "Au", "Au", "Au", "Au", "Ga", "Ga", "Au", "Au", "Ga", "Ga", "Au", "Au", "Ga", "Ga", "Au", "Au", "Au", "Au", "Au", "Au", "Ga", "Ga", "Au", "Au", "Au", "Au"], "cartesian_positions_angstrom": [[-6.933, 7.485, -16.579], [-4.587, 8.258, -15.854], [-5.344, 10.56, -16.634], [-5.95, 5.132, -16.03], [0.233, 2.316, -15.04], [-0.897, 7.146, -13.874], [-0.768, 0.384, -13.852], [-2.083, 2.949, -13.913], [-2.866, 5.603, -14.329], [-5.829, 6.48, -13.792], [-6.551, 9.238, -14.241], [-0.008, 4.802, -14.64], [-3.263, 8.399, -13.608], [-4.583, 4.351, -13.066], [-7.727, 4.852, -13.107], [-4.725, 10.163, -11.14], [-4.458, 4.255, -11.089], [-6.152, 8.748, -10.739], [-7.629, 7.492, -10.998], [-1.412, 7.426, -10.989], [-1.464, 1.634, -10.955], [-4.652, 7.486, -10.96], [-3.028, 8.567, -10.962], [1.479, 4.198, -10.971], [-1.491, 4.167, -10.944], [-2.944, 2.863, -10.718], [0.005, 2.929, -10.685], [-4.564, 5.852, -10.05], [-1.488, 5.796, -10.043], [1.53, 5.815, -10.044], [-7.621, 5.897, -10.039], [-3.034, 5.876, -9.054], [-6.085, 5.839, -9.049], [0.001, 0.042, -8.99], [0.019, 5.856, -9.004], [-6.075, 8.729, -8.854], [-3.025, 8.745, -9.022], [-3.024, 2.929, -8.854], [0.004, 2.897, -8.799], [-4.511, 8.748, -7.888], [-7.58, 8.75, -7.779], [-4.586, 2.936, -7.876], [-1.524, 2.94, -7.771], [-3.045, 5.763, -7.054], [-6.074, 5.752, -7.048], [0.004, 5.765, -7.04], [-6.066, 11.549, -7.03], [-4.54, 10.342, -7.003], [-4.567, 4.555, -7.029], [1.528, 4.554, -6.951], [-1.522, 4.576, -6.979], [-4.544, 7.16, -6.937], [-7.58, 7.134, -6.893], [-1.54, 7.162, -6.913], [-1.517, 1.334, -6.87], [-3.049, 5.961, -5.073], [-0.01, 5.966, -5.063], [-6.061, 5.958, -5.072], [0.008, 0.153, -5.062], [-3.038, 8.578, -4.931], [-3.038, 2.77, -4.931], [-6.076, 8.578, -4.931], [0.0, 2.77, -4.931], [-1.519, 7.369, -4.864], [-1.519, 1.561, -4.864], [-4.557, 7.369, -4.864], [-7.596, 7.369, -4.864], [-3.038, 4.38, -4.054], [0.0, 4.38, -4.054], [-6.076, 4.38, -4.054], [-6.076, 10.188, -4.054], [-1.519, 4.423, -3.02], [1.519, 4.423, -3.02], [-4.557, 4.423, -3.02], [-4.557, 10.231, -3.02], [-1.519, 7.234, -2.931], [-1.519, 1.426, -2.931], [-4.557, 7.234, -2.931], [-7.596, 7.234, -2.931], [0.0, 7.276, -1.897], [0.0, 1.469, -1.897], [-3.038, 7.276, -1.897], [-6.076, 7.276, -1.897], [-1.519, 4.288, -1.087], [1.519, 4.288, -1.087], [-4.557, 4.288, -1.087], [-4.557, 10.096, -1.087], [0.0, 3.079, -1.02], [-6.076, 8.886, -1.02], [-3.038, 3.079, -1.02], [-3.038, 8.886, -1.02], [0.0, 5.69, -0.913], [-6.076, 11.498, -0.913], [-3.038, 5.69, -0.913], [-6.076, 5.69, -0.913], [-1.519, 4.504, 0.913], [1.519, 4.504, 0.913], [-4.557, 4.504, 0.913], [-4.557, 10.312, 0.913], [-1.519, 7.116, 1.02], [-1.519, 1.308, 1.02], [-4.557, 7.116, 1.02], [-7.596, 7.116, 1.02], [0.0, 5.907, 1.087], [0.0, 0.099, 1.087], [-3.038, 5.907, 1.087], [-6.076, 5.907, 1.087], [-1.519, 2.918, 1.897], [1.519, 2.918, 1.897], [-4.557, 2.918, 1.897], [-4.557, 8.726, 1.897], [0.0, 2.961, 2.931], [-6.076, 8.769, 2.931], [-3.038, 2.961, 2.931], [-3.038, 8.769, 2.931], [0.0, 5.772, 3.02], [-6.076, 11.58, 3.02], [-3.038, 5.772, 3.02], [-6.076, 5.772, 3.02], [1.519, 5.814, 4.054], [-7.596, 5.814, 4.054], [-1.519, 5.814, 4.054], [-4.557, 5.814, 4.054], [0.0, 2.826, 4.864], [-6.076, 8.634, 4.864], [-3.038, 2.826, 4.864], [-3.038, 8.634, 4.864], [-7.596, 7.424, 4.931], [-4.557, 7.424, 4.931], [-1.519, 1.616, 4.931], [-1.519, 7.424, 4.931], [1.511, 4.237, 5.072], [-4.559, 10.035, 5.062], [-1.517, 4.232, 5.073], [-4.548, 4.23, 5.066], [-3.037, 8.851, 6.886], [-6.088, 8.867, 6.887], [-0.007, 3.049, 6.904], [-3.04, 3.034, 6.912], [-6.083, 5.638, 6.963], [-6.088, 11.455, 6.997], [-3.038, 5.634, 7.035], [-0.005, 5.636, 7.027], [-4.565, 4.436, 7.041], [-4.562, 10.249, 7.041], [1.514, 4.444, 7.05], [-1.524, 4.433, 7.054], [-6.087, 7.254, 7.783], [-3.02, 7.268, 7.838], [-0.011, 1.454, 7.831], [-0.012, 7.252, 7.868], [-4.575, 7.298, 8.823], [-7.593, 7.271, 8.859], [-1.522, 7.288, 8.93], [-4.585, 4.313, 9.011], [-1.516, 1.46, 8.91], [-4.553, 10.17, 9.02], [1.539, 4.343, 9.048], [-1.512, 4.307, 9.05], [-3.062, 4.386, 10.012], [-6.053, 10.128, 10.05], [-6.084, 4.346, 10.078], [0.015, 4.352, 10.078], [-4.571, 7.268, 10.703], [-7.534, 7.308, 10.747], [-1.595, 7.203, 10.856], [0.015, 2.676, 10.952], [-3.114, 5.979, 10.943], [0.031, 6.01, 10.952], [-6.07, 5.999, 10.959], [-3.086, 8.523, 10.978], [-6.051, 8.535, 10.996], [-1.51, 1.454, 10.801], [-3.057, 2.809, 11.087], [-9.044, 5.897, 11.14], [-3.265, 2.79, 13.098], [-5.755, 11.52, 13.172], [-2.0, 6.972, 13.59], [-1.083, 1.941, 13.988], [-1.172, 4.555, 13.641], [-6.329, 5.376, 13.939], [-7.418, 7.893, 13.854], [1.244, 4.799, 14.251], [-3.62, 4.872, 14.532], [-5.265, 9.386, 14.771], [-2.676, 8.982, 15.139], [-4.876, 6.93, 15.398], [0.556, 6.732, 16.336], [-0.954, 4.104, 16.214], [0.215, 1.722, 16.352], [2.052, 4.62, 16.73], [-3.79, 3.313, 16.964], [-2.385, 6.646, 16.573], [-7.61, 5.389, 17.031], [-6.287, 8.028, 17.239], [-3.477, 8.816, 18.122], [-4.857, 5.688, 17.87], [-0.064, 7.446, 18.792], [-1.816, 4.62, 18.565], [2.257, 6.364, 18.762], [0.559, 3.336, 18.554], [-3.886, 3.872, 19.98], [-2.288, 6.776, 19.899], [-7.272, 6.725, 19.708], [-5.823, 9.688, 19.717], [-6.366, 4.43, 20.338], [-4.802, 7.305, 20.054], [-1.3, 2.782, 20.624], [0.186, 5.472, 20.537], [2.991, 5.858, 21.452], [1.338, 2.999, 21.281], [-2.513, 8.703, 22.331], [-3.992, 5.971, 22.181], [-2.927, 3.6, 22.488], [-1.313, 6.468, 22.483], [-6.814, 5.286, 22.818], [-5.405, 8.438, 22.409], [1.314, 7.059, 22.997], [-0.158, 4.208, 23.046], [2.714, 4.835, 24.022], [1.163, 1.823, 23.666], [-3.16, 9.084, 25.006], [-4.754, 5.977, 24.688], [-0.803, 8.19, 24.676], [-2.397, 5.234, 24.663], [-7.025, 5.67, 25.786], [-5.525, 8.284, 25.302]]}, "structure_relaxed_in_r2scan": {"lattice_angstrom": [[3.038, 5.808, 0.0], [-9.115, 5.808, 0.0], [-1.789, 3.758, 41.98]], "species": ["Au", "Ga", "Au", "Ga", "Ga", "Ga", "Au", "Au", "Au", "Au", "Au", "Au", "Au", "Ga", "Ga", "O", "O", "Ga", "O", "O", "O", "O", "Ga", "O", "O", "Ga", "Ga", "Ga", "Ga", "Ga", "Ga", "O", "O", "O", "O", "O", "O", "O", "O", "Ga", "Ga", "Ga", "Ga", "Ga", "Ga", "Ga", "Ga", "O", "O", "O", "O", "O", "O", "O", "O", "O", "O", "O", "O", "O", "O", "O", "O", "Ga", "Ga", "Ga", "Ga", "Ga", "Ga", "Ga", "Ga", "O", "O", "O", "O", "O", "O", "O", "O", "Ga", "Ga", "Ga", "Ga", "Ga", "Ga", "Ga", "Ga", "O", "O", "O", "O", "O", "O", "O", "O", "O", "O", "O", "O", "O", "O", "O", "O", "Ga", "Ga", "Ga", "Ga", "Ga", "Ga", "Ga", "Ga", "O", "O", "O", "O", "O", "O", "O", "O", "Ga", "Ga", "Ga", "Ga", "Ga", "Ga", "Ga", "Ga", "O", "O", "O", "O", "O", "O", "O", "O", "O", "O", "O", "O", "O", "O", "O", "O", "Ga", "Ga", "Ga", "Ga", "Ga", "Ga", "Ga", "Ga", "O", "O", "O", "O", "O", "O", "O", "O", "Ga", "Ga", "Ga", "Ga", "Ga", "Ga", "Ga", "O", "O", "O", "O", "O", "O", "Ga", "O", "O", "Ga", "Ga", "Au", "Au", "Ga", "Au", "Au", "Au", "Au", "Au", "Ga", "Ga", "Au", "Au", "Ga", "Ga", "Au", "Au", "Au", "Au", "Au", "Au", "Ga", "Ga", "Au", "Au", "Au", "Au", "Au", "Au", "Ga", "Ga", "Au", "Au", "Ga", "Ga", "Au", "Au", "Ga", "Ga", "Au", "Au", "Au", "Au", "Au", "Au", "Ga", "Ga", "Au", "Au", "Au", "Au"], "cartesian_positions_angstrom": [[-6.958, 7.371, -16.463], [-4.675, 8.284, -15.772], [-5.549, 10.542, -16.678], [-6.193, 4.834, -15.929], [0.207, 2.214, -14.925], [-0.788, 7.076, -13.951], [-0.89, 0.309, -13.725], [-2.169, 3.026, -13.711], [-2.884, 5.714, -14.324], [-5.803, 6.386, -13.894], [-6.584, 9.151, -14.086], [-0.107, 4.716, -14.684], [-3.26, 8.442, -13.551], [-4.49, 4.302, -13.064], [-7.788, 4.88, -13.108], [-4.7, 10.162, -11.103], [-4.44, 4.274, -11.054], [-6.141, 8.748, -10.761], [-7.624, 7.489, -10.948], [-1.411, 7.432, -10.935], [-1.454, 1.638, -10.894], [-4.647, 7.494, -10.908], [-3.022, 8.578, -10.969], [1.483, 4.199, -10.908], [-1.475, 4.173, -10.903], [-2.941, 2.868, -10.733], [0.014, 2.928, -10.669], [-4.56, 5.863, -10.032], [-1.487, 5.806, -10.028], [1.532, 5.817, -10.016], [-7.619, 5.888, -10.021], [-3.03, 5.872, -9.013], [-6.086, 5.826, -9.012], [0.003, 0.038, -8.956], [0.016, 5.85, -8.964], [-6.08, 8.74, -8.848], [-3.03, 8.756, -8.995], [-3.025, 2.929, -8.837], [0.011, 2.904, -8.77], [-4.518, 8.745, -7.89], [-7.571, 8.753, -7.774], [-4.586, 2.936, -7.882], [-1.526, 2.941, -7.775], [-3.042, 5.759, -7.052], [-6.07, 5.746, -7.047], [0.002, 5.756, -7.031], [-6.062, 11.543, -7.026], [-4.535, 10.334, -6.972], [-4.562, 4.544, -6.997], [1.528, 4.551, -6.911], [-1.525, 4.564, -6.941], [-4.543, 7.158, -6.9], [-7.577, 7.135, -6.86], [-1.536, 7.166, -6.886], [-1.523, 1.335, -6.848], [-3.047, 5.969, -5.045], [-0.01, 5.973, -5.034], [-6.062, 5.967, -5.045], [0.014, 0.161, -5.036], [-3.038, 8.578, -4.931], [-3.038, 2.77, -4.931], [-6.076, 8.578, -4.931], [0.0, 2.77, -4.931], [-1.519, 7.369, -4.864], [-1.519, 1.561, -4.864], [-4.557, 7.369, -4.864], [-7.596, 7.369, -4.864], [-3.038, 4.38, -4.054], [0.0, 4.38, -4.054], [-6.076, 4.38, -4.054], [-6.076, 10.188, -4.054], [-1.519, 4.423, -3.02], [1.519, 4.423, -3.02], [-4.557, 4.423, -3.02], [-4.557, 10.231, -3.02], [-1.519, 7.234, -2.931], [-1.519, 1.426, -2.931], [-4.557, 7.234, -2.931], [-7.596, 7.234, -2.931], [0.0, 7.276, -1.897], [0.0, 1.469, -1.897], [-3.038, 7.276, -1.897], [-6.076, 7.276, -1.897], [-1.519, 4.288, -1.087], [1.519, 4.288, -1.087], [-4.557, 4.288, -1.087], [-4.557, 10.096, -1.087], [0.0, 3.079, -1.02], [-6.076, 8.886, -1.02], [-3.038, 3.079, -1.02], [-3.038, 8.886, -1.02], [0.0, 5.69, -0.913], [-6.076, 11.498, -0.913], [-3.038, 5.69, -0.913], [-6.076, 5.69, -0.913], [-1.519, 4.504, 0.913], [1.519, 4.504, 0.913], [-4.557, 4.504, 0.913], [-4.557, 10.312, 0.913], [-1.519, 7.116, 1.02], [-1.519, 1.308, 1.02], [-4.557, 7.116, 1.02], [-7.596, 7.116, 1.02], [0.0, 5.907, 1.087], [0.0, 0.099, 1.087], [-3.038, 5.907, 1.087], [-6.076, 5.907, 1.087], [-1.519, 2.918, 1.897], [1.519, 2.918, 1.897], [-4.557, 2.918, 1.897], [-4.557, 8.726, 1.897], [0.0, 2.961, 2.931], [-6.076, 8.769, 2.931], [-3.038, 2.961, 2.931], [-3.038, 8.769, 2.931], [0.0, 5.772, 3.02], [-6.076, 11.58, 3.02], [-3.038, 5.772, 3.02], [-6.076, 5.772, 3.02], [1.519, 5.814, 4.054], [-7.596, 5.814, 4.054], [-1.519, 5.814, 4.054], [-4.557, 5.814, 4.054], [0.0, 2.826, 4.864], [-6.076, 8.634, 4.864], [-3.038, 2.826, 4.864], [-3.038, 8.634, 4.864], [-7.596, 7.424, 4.931], [-4.557, 7.424, 4.931], [-1.519, 1.616, 4.931], [-1.519, 7.424, 4.931], [1.505, 4.229, 5.044], [-4.569, 10.033, 5.034], [-1.518, 4.226, 5.045], [-4.547, 4.223, 5.034], [-3.037, 8.853, 6.852], [-6.094, 8.865, 6.858], [-0.01, 3.042, 6.887], [-3.032, 3.024, 6.889], [-6.087, 5.639, 6.912], [-6.095, 11.472, 6.973], [-3.033, 5.633, 6.97], [-0.005, 5.649, 7.004], [-4.563, 4.435, 7.033], [-4.571, 10.26, 7.035], [1.512, 4.451, 7.052], [-1.52, 4.431, 7.056], [-6.102, 7.246, 7.771], [-3.021, 7.26, 7.811], [-0.035, 1.458, 7.872], [0.003, 7.252, 7.899], [-4.577, 7.293, 8.776], [-7.595, 7.261, 8.844], [-1.536, 7.289, 8.894], [-4.593, 4.316, 8.965], [-1.524, 1.464, 8.958], [-4.562, 10.161, 8.974], [1.532, 4.35, 9.013], [-1.529, 4.313, 9.016], [-3.08, 4.373, 9.994], [-6.059, 10.12, 10.029], [-6.093, 4.345, 10.046], [0.004, 4.362, 10.056], [-4.58, 7.263, 10.669], [-7.536, 7.299, 10.754], [-1.62, 7.201, 10.835], [0.036, 2.684, 10.878], [-3.134, 5.977, 10.884], [-0.01, 6.011, 10.924], [-6.068, 5.995, 10.906], [-3.108, 8.527, 10.928], [-6.044, 8.526, 10.958], [-1.533, 1.48, 10.925], [-3.138, 2.819, 11.057], [-9.009, 5.858, 11.126], [-3.41, 2.734, 13.089], [-5.714, 11.458, 13.135], [-2.118, 6.909, 13.591], [-1.189, 1.844, 13.666], [-1.254, 4.483, 13.74], [-6.326, 5.417, 14.01], [-7.514, 7.881, 13.743], [1.203, 4.807, 14.21], [-3.672, 4.772, 14.51], [-5.328, 9.378, 14.626], [-2.748, 8.983, 15.169], [-4.692, 6.983, 15.245], [0.646, 6.865, 16.255], [-0.814, 4.213, 16.274], [0.201, 1.782, 16.216], [2.049, 4.664, 16.689], [-3.858, 3.314, 16.953], [-2.387, 6.573, 16.593], [-7.618, 5.427, 16.922], [-6.296, 8.019, 17.008], [-3.581, 8.808, 18.0], [-4.915, 5.697, 17.867], [0.078, 7.489, 18.73], [-1.709, 4.652, 18.586], [2.393, 6.348, 18.737], [0.692, 3.332, 18.536], [-3.815, 3.928, 19.927], [-2.222, 6.862, 19.782], [-7.158, 6.805, 19.656], [-5.696, 9.689, 19.783], [-6.269, 4.495, 20.222], [-4.706, 7.285, 20.053], [-1.258, 2.838, 20.567], [0.252, 5.525, 20.454], [3.15, 5.974, 21.41], [1.395, 3.123, 21.182], [-2.446, 8.707, 22.203], [-3.929, 5.962, 22.206], [-2.908, 3.551, 22.501], [-1.304, 6.431, 22.342], [-6.729, 5.24, 22.824], [-5.31, 8.442, 22.408], [1.278, 7.005, 22.866], [-0.144, 4.197, 22.99], [2.731, 4.856, 23.926], [1.214, 1.806, 23.415], [-3.192, 9.078, 24.894], [-4.657, 6.043, 24.722], [-0.872, 8.057, 24.607], [-2.335, 5.234, 24.633], [-6.96, 5.706, 25.733], [-5.589, 8.326, 25.235]]}}], "notes_on_the_results": {"notes": ["at electron barriers under 0.31 eV the Fermi level is inside r²SCAN's own conduction band, whose electrons may hold the barrier up", "the learned potential has this contact's own cell up to 4% from r²SCAN's, so its choice of cells, and the strain energy that the interface energy rests on, are less sure", "the valence edge is the highest level on the k-mesh, without spin–orbit coupling, so the gap and the hole barrier may be a little over this method's converged values"]}, "run_times": ["structure search with the learned potential PET-MAD, 2 runs (219 to 227 atoms): 999 to 1,254 s each on 16 vCPUs (AMD EPYC).", "r²SCAN relaxation, 2 runs (219 to 227 atoms): 776 to 779 s each on 16 vCPUs (AMD EPYC).", "r²SCAN single point (219 atoms): 1,247 s on 60 vCPUs (Intel Xeon).", "r²SCAN single point (227 atoms): 303 s on 60 vCPUs (Intel Xeon)."]}